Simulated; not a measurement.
{"formula": "LaInSnBi", "space_group": "Pmmm", "property": "orbital make-up of the electronic states", "method": {"name": "r²SCAN+rVV10, with Löwdin's projections of the states", "program": "our DFT code", "known_error": "In our tests on 61 crystals, our DFT code and VASP agreed within 0.05 eV on a centre and 1 point on a share nine times in ten, but another choice of orbitals often changes a share by 10 to 60% of itself, and typically moves a centre by 0.1 eV, or by 0.3 for an early metal's d and 0.7 for a metal's p."}, "notes": ["Our DFT code projects the states on free atoms' orbitals, made orthogonal by Löwdin's method, and our own script averages over energy, so counts and shares are approximate.", "A shell's centre is the mean energy of the middle 80% of its filled states, over all its element's atoms, and its marks are the means around their 10% and 90% points. Its count includes its share of the bonds, so a formally empty shell has one too.", "Energies are from the Fermi level, and states are counted down to −12 eV, or −17 for La 5d, In 5s, In 5p, Sn 5s, Sn 5p, Bi 6s and Bi 6p. A shell may have gaps between its marks, so its centre is a mean and needn't be a level. Weight in a distant band can pull a mark far out, and the centre too.", "Densities of states are of both spins, and are converged to about 5%, except beside narrow peaks and in dips. Those at the Fermi level are averaged over about 0.1 eV, so beside a steep edge they take in its tail.", "The rest of the states lies in shells that aren't named, such as most elements' outer s, or in no orbital, as between the atoms. Most metals' empty p shells aren't projected on, so their neighbours' counts and shares take in part of that weight.", "The d shell of La is wide enough to take in part of the neighbours' states, so its weight in the filled states and at the Fermi level can be too high.", "The f shell of La is empty in the free atom, so its count is mixed in from other states, and its weight in the filled states and at the Fermi level depends much on the projection.", "These states are calculated without spin–orbit coupling, which would split Bi 6p, In 5p and Sn 5p."], "structure": {"cell": {"a": 4.729, "b": 4.873, "c": 4.912}, "sites": [["La", "1a", 0, 0, 0], ["In", "1g", 0, 0.5, 0.5], ["Sn", "1d", 0.5, 0, 0.5], ["Bi", "1f", 0.5, 0.5, 0]], "relaxed_in": "r²SCAN+rVV10", "starting_structure": "a calculated one from the Alexandria database"}, "values": {"filled_shells": {"La 5d": {"electrons_per_atom": 2.3, "centre_eV": -2.73, "lower_mark_eV": null, "upper_mark_eV": -0.6}, "La 4f": {"electrons_per_atom": 0.2, "centre_eV": -1.18, "lower_mark_eV": -4.0, "upper_mark_eV": -0.1}, "In 5s": {"electrons_per_atom": 1.3, "centre_eV": -5.05, "lower_mark_eV": -7.4, "upper_mark_eV": -1.2}, "In 5p": {"electrons_per_atom": 1.7, "centre_eV": null, "lower_mark_eV": null, "upper_mark_eV": -0.7}, "Sn 5s": {"electrons_per_atom": 1.5, "centre_eV": -7.01, "lower_mark_eV": -8.3, "upper_mark_eV": -2.5}, "Sn 5p": {"electrons_per_atom": 2.4, "centre_eV": -2.53, "lower_mark_eV": -6.2, "upper_mark_eV": -0.5}, "Bi 6s": {"electrons_per_atom": 1.7, "centre_eV": -11.04, "lower_mark_eV": -11.7, "upper_mark_eV": -5.8}, "Bi 6p": {"electrons_per_atom": 3.1, "centre_eV": -2.84, "lower_mark_eV": -6.1, "upper_mark_eV": -0.8}}, "states_at_the_fermi_level_per_eV_per_atom": 0.47, "mean_states_per_eV_per_atom_in_ranges_from_the_fermi_level": {"−1.5 to 0 eV": 0.48, "−0.3 to 0 eV": 0.48, "0 to 0.3 eV": 0.48, "0 to 1.5 eV": 0.61}, "shares_at_the_fermi_level_percent": {"Sn 5p": 25, "La 5d": 21, "Bi 6p": 19, "In 5p": 13, "La 4f": 9, "In 5s": 5, "Sn 5s": 3, "Bi 6s": 3, "the rest": 4}, "states_at_the_fermi_level_per_eV_per_atom_of_its_element": {"La 5d": 0.4, "La 4f": 0.16, "In 5s": 0.086, "In 5p": 0.24, "Sn 5s": 0.049, "Sn 5p": 0.47, "Bi 6s": 0.049, "Bi 6p": 0.35}}, "ground_state": {"method": "r²SCAN+rVV10", "program": "our DFT code", "energy_above_hull_meV_per_atom": 24, "magnetic_order": "none"}, "notes_on_the_results": {"notes": ["Part of In 5p lies far down, among the s bands, which pull its lower mark down to −9.3 eV, and can pull its centre too, which comes out at −3.04 eV, so neither is given as a value.", "Part of La 5d lies far down, among the s bands, which pull its lower mark down to −7.7 eV, so that isn't given as a value.", "Within 1.5 eV of the Fermi level the density of states, per eV and atom and averaged over about 0.1 eV, is highest (0.75) at +0.70 eV. Within 1.5 eV of the Fermi level it is lowest (0.38) at −1.35 eV."]}, "run_times": {"this_property": ["Our DFT code, r²SCAN+rVV10 single point with density of states (4 atoms, 392 k-points, 14×14×14 k-mesh for the density of states): 15 s on 16 vCPUs (AMD EPYC)."]}}